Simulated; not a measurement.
{"film": "amorphous In–Ga oxide (In:Ga = 2:1)", "defect": "one added H", "series": "Added H atoms in amorphous In–Ga oxide (In:Ga = 2:1), from site to site", "method": "Plane-wave PAW DFT in our DFT code, at the one k-point (¼, ¼, ¼) and at the film's own fixed lattice. r²SCAN found the structures, with the middle of a smooth cutoff at 330 eV in the searches and then at 540 eV. HSE06, DD-PBE0 and HISS are single points at those structures, at 510 eV. DD-PBE0 has 1/ε∞ = 0.259 of exact exchange, by the film's calculated ε∞, and HISS is a double range-separated hybrid. An even number of electrons was relaxed without spin, and then tested for a lower magnetic state in r²SCAN, but in the hybrids only at saddles with a narrow gap. \"HSE06, relaxed\" is no single point, but has each structure converged again in HSE06. At each charge DFT relaxed starting structures about the site, and for a full shell that stayed there a learned potential proposed more. The lowest form at the site was taken, which needn't be the lowest in the cell. Where hops were searched, it then settled, step by step, into any lower minimum that it reaches with its electrons kept, either over less than 0.2 eV or, if that minimum is no hop away, by a way no higher than its lowest hop. Values are for the settled form unless they say otherwise. H was searched throughout one sphere, of radius 3.5 Å about an O, so its forms lie at different places. At +1 it's a hydroxyl. At −1 it was searched as H⁻ on metal, and separately as a hydroxyl beside two electrons that metals trap within 4.2 Å of the H, and a level takes the lower of those in each method unless it says otherwise. That second search mostly began by drawing two metals together as the O between them made way. It had no learned potential, hops or settling, so how fast its form arises is unknown, and charge 0 wasn't started from it. A formation energy has the Fermi level at the conduction edge, counts O from ½O₂ and H from ½H₂ at rest, and has Kumagai and Oba's correction for a charge's images. A level (q/q′) is the Fermi level at which those charges tie. Levels are counted from the same method's conduction edge in the perfect cell, with its atoms at rest, so a negative one is in the gap and a positive one in the band. That edge is at Γ, from a 2×2×2 mesh. Electrons that spread over more than a quarter of the atoms are the band's, and give no value. Atoms' shares and charges, lengths and harmonic wavenumbers are r²SCAN's. A free energy adds the ideal gas and three modes for each atom that comes or goes, and no other change in the film's vibrations or edges. To see whether the glass itself had relaxed, each full shell's form was undone, with any missing O put back in the best of up to 25 holes. A form one hop away wasn't, and may include such a gain. It's the end of one of the lowest few hops, and others may end lower. In, Ga and Zn count as bonded to O within 2.65, 2.35 and 2.5 Å, and to H within 2.45, 2.2 and 2.25. A bond to O is broken or made if it passes that by 0.15 Å on both sides. Coordinates are in Å from the O, the vacant site, the H or the middle of two H.", "film's_making": "The film is modelled by 8 cubic, periodic and stoichiometric cells of 180 atoms, with no surface and no hydrogen of their own. A learned potential cooled each from a melt, at 10 K/ps from 1,900 to 700 K, at no pressure. r²SCAN relaxed the cells to zero pressure, though a cube keeps a shear stress of about 1 GPa, and aged them: it put a vacancy (neutral, and +2) or a proton at each O, or a hydride beside each metal atom, relaxed, undid that and relaxed again, and kept any form that was over 0.04 eV lower with no O–O or metal–metal bond. A wider search can still find lower ones. A sputtered or ALD film isn't made so, and its structure may differ.", "known_errors": "At 34 sites r²SCAN's search was repeated with twice the effort and another seed. Of their 60 forms, 49 kept their energy within 0.05 eV. Seven came out lower, by up to 0.4 eV (about 30% of r²SCAN's gap), and four higher, by up to 0.75. Forms in five compositions were relaxed again in cells eight times as large, in r²SCAN at the lower cutoff and with no new search. Some bare vacancies then gave their electrons to the band, and fell by 0.4 to 1.5 eV (30% of r²SCAN's gap or more), so the small cell can hold forms that a film wouldn't. They were all three neutral ones whose filled level lay within 0.3 eV of the conduction edge, three of 13 from there to 0.7, and seven of nine at +1 within 0.6, but none of 13 deeper forms. With electrons kept at the defect, 39 levels moved by 0.05 eV (root mean square; 4% of that gap), and 81 formation energies by 0.06, but 20 others, in which more than five atoms move over 0.5 Å, by 0.18 (15%). At the same structures, 16 r²SCAN levels differed in VASP by 0.04 eV, and 40 formation energies by 0.07 (root mean squares; 3 and 5% of the gap). From each method's conduction edge, 29 levels lay on average 0.57 eV higher in r²SCAN than in the RPA with G₀W₀'s edge, and 0.40 higher in HSE06 (19 and 14% of G₀W₀'s gap). DD-PBE0's and HISS's differed from the RPA's by 2 and 5% of it (root mean squares), though their gaps are 17% wider. Those tests were made before the hydroxyl was searched at −1. With about twice the starts its energy stayed within 0.05 eV at 17 of 24 sites, fell at six, by up to 0.3 eV (about 25% of r²SCAN's gap), and rose at one, by 0.4. A site then also starts from the whole cell's other minima, which lowered about one in eight, by a median of 0.3 eV and up to 1.2. Others may be missed by as much. In cells eight times as large, 20 forms with two electrons trapped beside one H were relaxed again too. Five of the nine whose filled level lay over r²SCAN's conduction edge or within 0.3 eV of it gave them to the band, but none of 11 deeper ones. With their electrons kept, their levels moved by 0.05 eV (root mean square; 3% of r²SCAN's gap). With the hydroxyl, 13 r²SCAN levels differed in VASP by 0.02 eV (2% of the gap), and 11 lay on average 0.57 eV over the RPA's, HSE06's 0.36 over, DD-PBE0's 0.04 under and HISS's 0.06 over (19, 12, 1 and 2% of G₀W₀'s gap). The correction for images puts its whole charge at the H, which by a model of two point charges lowers its level by about 0.02 eV.", "lab_check": "We found no measured thermodynamic level or formation energy of this defect in an amorphous film, so those and their trends with composition are unchecked. r²SCAN and HSE06 make H a shallow donor in crystalline ZnO, In₂O₃ and β-Ga₂O₃, as H or muonium is observed to be, while DD-PBE0 and HISS put its (+1/−1) level 0.3 eV under β-Ga₂O₃'s conduction edge. In dense amorphous InGaZnO₄ each method makes the lowest H⁺ stabler than the lowest H⁻ up to the conduction edge, in all eight cells, and in HSE06 no neutral atom was stable at any of 58 sites, as measured carriers and muons imply. A hydroxyl beside two trapped electrons, which was searched after that check, is stabler than the cell's lowest H⁺ at the edge in one of them in DD-PBE0 and HISS, and in none in r²SCAN or HSE06. With no bar set, H⁻'s filled level there (at the 50 or so sites where it stood out from the valence band) was on average 27% shallower in HSE06 than a measured state that grows with H but may be OH's, and 3 to 6% deeper in HISS and DD-PBE0. Five of hydrogen's harmonic wavenumbers in crystalline ZnO and In₂O₃ were 5.3% from measured ones in r²SCAN (root mean square, with the stretches' anharmonicity taken out), which just misses our bar of 5%. HSE06's gap of amorphous InGaZnO₄ is 21% under measured ones, and DD-PBE0's and HISS's are 8 to 9% over.", "cell": {"atoms": "In48 Ga24 O108", "side_Å": 13.28, "film's_density_g/cm³": 6.44}, "site": "cell 6, site 137, an O that was chosen at random, apart from its cell's others", "cell's_gap_eV": {"r²SCAN": 1.55, "HSE06": 2.56, "DD-PBE0": 3.34, "HISS": 3.52, "HSE06, relaxed": 2.62}, "calculated_static_permittivity_in_the_correction": 14.8, "charges": [{"charge": "+1", "starting_structures": "58, of which 10 went to another place or bonding", "hydrogen_is": "a hydroxyl", "hydrogen": [{"nearest_O_Å": 0.989, "next_O_Å": 1.83, "between_those_O_Å": 2.8, "nearest_O's_metals": "In at 2.20 Å (6 O), In at 2.20 Å (7 O), In at 2.48 Å (6 O)", "Bader_charge_e": 0.61}], "from_the_chosen_site_Å": 1.8, "film's_change": {"furthest_move": "O by 0.85 Å", "move_over_0.5_Å": "2 O", "bonds_broken": "1 In–O"}, "atoms_within_3.5_Å_xyz": "H 0.00 0.00 0.00; O -0.86 -0.33 -0.37; O 1.60 0.84 0.31; In -0.39 -0.20 -2.51; In -2.09 1.48 -0.13; Ga 2.17 -0.54 1.41; O -1.88 0.75 1.94; O -1.11 1.87 -1.96; O 0.89 -0.72 2.72; In -2.29 -1.27 1.42; O 2.11 -2.10 0.46; O 0.46 -2.17 -2.18; O 1.42 0.75 -2.78; O -0.64 3.13 0.43; In 1.41 2.87 0.92; O -1.80 -2.91 0.28; In 2.80 1.36 -1.46; Ga -1.04 -3.01 -1.37", "H's_wavenumbers_cm⁻¹": [3288, 1047, 931], "formation_energy_eV": {"r²SCAN": -1.13, "HSE06": -0.98, "DD-PBE0": -0.64, "HISS": -0.62, "HSE06, relaxed": -0.95}, "of_which_the_images'_correction_in_r²SCAN_eV": 0.09}, {"charge": "0", "searched_without": "any start from the hydroxyl beside trapped electrons, which with one electron may be a form too, and the lowest", "starting_structures": "2, of which 2 gave electrons to the conduction band", "no_form": "r²SCAN found none here, and the hybrids weren't tried."}, {"charge": "−1", "searched_as": "H⁻ on metal", "starting_structures": "45, of which 15 gave electrons to the conduction band and 5 went to another place or bonding", "hydrogen_is": "H on metal", "hydrogen": [{"nearest_O_Å": 2.386, "its_metals": "In at 1.85 Å (5 O), In at 2.05 Å (5 O), In at 2.13 Å (6 O)", "Bader_charge_e": -0.47}], "from_the_chosen_site_Å": 2.21, "film's_change": {"furthest_move": "O by 0.95 Å", "move_over_0.5_Å": "1 O and 1 In", "bonds_broken": "4 In–O and 2 Ga–O", "bonds_made": "1 In–O"}, "atoms_within_3.5_Å_xyz": "H 0.00 0.00 0.00; In -1.65 0.28 -0.77; In 0.99 -1.78 0.19; In 1.23 1.71 0.25; O -1.17 -1.99 -0.59; O -0.19 1.99 -1.33; O 2.44 -0.21 0.30; O 0.18 1.33 2.09; O 0.62 -1.69 2.21; O 1.44 -2.15 -1.78; O -3.04 -0.07 0.84; Ga 0.71 -0.10 3.10; O -0.55 -0.31 -3.13; In 0.86 1.43 -3.03", "H's_wavenumbers_cm⁻¹": [1470, 1193, 584], "highest_filled_Kohn–Sham_level_with_over_8%_on_H,_where_near_or_over_the_valence_edge_eV": {"r²SCAN": -1.27, "HSE06": -2.13, "DD-PBE0": -2.89, "HISS": -2.96, "HSE06, relaxed": -2.15}, "formation_energy_eV": {"r²SCAN": 1.81, "HSE06": 1.68, "DD-PBE0": 1.33, "HISS": 1.26, "HSE06, relaxed": 1.64}, "of_which_the_images'_correction_in_r²SCAN_eV": 0.05, "to_add_for_a_free_energy_eV": {"for its H, against 0.05 bar of H₂": {"100 °C": 0.32}}}, {"charge": "−1", "searched_as": "a hydroxyl beside two trapped electrons", "starting_structures": "101, of which 73 gave electrons to the conduction band, 6 went to another place or bonding and 7 trapped their charge elsewhere in the film. The structure given was relaxed from a minimum of another search in this cell", "hydrogen_is": "a hydroxyl", "hydrogen": [{"nearest_O_Å": 1.0, "next_O_Å": 1.66, "between_those_O_Å": 2.65, "nearest_O's_metals": "In at 2.18 Å (6 O), In at 2.20 Å (6 O), In at 2.41 Å (6 O)", "Bader_charge_e": 0.62}], "trapped_electrons": {"of_the_highest_filled_level": "In with 5 O has 18% (and gains 0.62 e), In with 4 O has 15% (and gains 0.49 e)", "closest_of_those_metals": "In–In at 2.85 Å, against 3.32 in the perfect film"}, "from_the_chosen_site_Å": 1.68, "film's_change": {"furthest_move": "O by 1.64 Å", "move_over_0.5_Å": "11 O, 3 In and 1 Ga", "bonds_broken": "4 In–O and 1 Ga–O", "bonds_made": "5 In–O and 2 Ga–O"}, "atoms_within_3.5_Å_xyz": "H 0.00 0.00 0.00; O -0.88 -0.34 -0.33; O 1.47 0.74 0.26; Ga 2.07 -0.64 1.36; In -2.15 1.41 -0.15; In -0.59 -0.22 -2.51; O -2.00 0.67 1.93; O 0.81 -0.77 2.71; O 1.99 -2.18 0.40; In -2.32 -1.34 1.33; O -0.74 3.06 0.30; O 0.41 -2.18 -2.26; O -1.62 1.59 -2.21; In 1.36 2.80 0.82; In 2.63 1.23 -1.58; O 1.30 0.58 -2.99", "H's_wavenumbers_cm⁻¹": [3036, 1081, 1026], "trapped_electrons'_Kohn–Sham_level_eV": {"r²SCAN": -0.55, "HSE06": -1.12, "DD-PBE0": -1.84, "HISS": -1.64, "HSE06, relaxed": -1.37}, "formation_energy_eV": {"r²SCAN": 0.45, "HSE06": 0.29, "DD-PBE0": -0.03, "HISS": 0.15, "HSE06, relaxed": 0.23}, "relaxed_at_+1,_in_r²SCAN_at_the_lower_cutoff": {"over_the_form_given_at_+1_eV": 0.03, "film's_furthest_atom_from_its_first_place_Å": 0.93}}], "level_(+1/−1)_from_the_conduction_edge_eV": {"r²SCAN": 0.79, "HSE06": 0.63, "DD-PBE0": 0.3, "HISS": 0.38, "HSE06, relaxed": 0.59}, "that_level_with_each_form_at_−1_eV": {"searched as H⁻ on metal": {"r²SCAN": 1.47, "HSE06": 1.33, "DD-PBE0": 0.99, "HISS": 0.94, "HSE06, relaxed": 1.29}, "searched as a hydroxyl beside two trapped electrons": {"r²SCAN": 0.79, "HSE06": 0.63, "DD-PBE0": 0.3, "HISS": 0.38, "HSE06, relaxed": 0.59}}, "stable_charge_at_the_conduction_edge,_before_any_hop": {"r²SCAN": "+1", "HSE06": "+1", "DD-PBE0": "+1", "HISS": "+1", "HSE06, relaxed": "+1"}, "those_methods_agree_on_it": true, "note_on_the_runs": "A run of rough relaxations has up to four, with the time of all and the steps of the longest.", "notes": ["In the second form at −1, the nearer of the trap's two In is 4.3 Å from the H once converged, and so just past the search's limit of 4.2 Å."], "run_times": ["rough r²SCAN relaxations of a search, in our DFT code, 32 runs (180 to 181 atoms): 60 to 686 s each on 8 vCPUs (AMD EPYC, Intel Xeon).", "relaxations with a learned potential, and not DFT, 2 runs (181 atoms): 4 to 7 s each on one shared H100.", "r²SCAN relaxation and single point, in our DFT code, 5 runs (180 to 181 atoms): 166 to 316 s each on 8 vCPUs (AMD EPYC, AMD EPYC 9755).", "single points in HSE06, DD-PBE0, HISS, with the search for lower states, in our DFT code, 3 runs (180 to 181 atoms): 38 to 44 s each on one H200.", "HSE06 relaxation and single point, in our DFT code, 3 runs (180 to 181 atoms): 20 to 22 s each on one H200.", "r²SCAN force constants by finite differences, in our DFT code, 3 runs (181 atoms): 168 to 803 s each on 8 vCPUs (AMD EPYC, AMD EPYC 9755).", "the molecule H₂ in each method, in our DFT code (2 atoms): 61 s on one H200.", "rough r²SCAN relaxations of a search, in our DFT code, 28 runs (180 to 181 atoms): 314 to 2,626 s each on 4 vCPUs (AMD EPYC, AMD EPYC 9755, Intel Xeon).", "single points in HSE06, DD-PBE0, HISS, with the search for lower states, in our DFT code (181 atoms): 60 s on one H100.", "HSE06 relaxation and single point, in our DFT code (181 atoms): 27 s on one H100.", "single points in r²SCAN, HSE06, DD-PBE0, HISS, with the search for lower states, in our DFT code (180 atoms): 132 s on one H200.", "single points in HSE06, with the search for lower states, in our DFT code (180 atoms): 38 s on one H200."]}